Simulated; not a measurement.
{"formula": "BiOsSe", "space_group": "P2_1/c", "property": "effective masses", "method": {"name": "r²SCAN without spin–orbit coupling or phonons, as the bare bands' conductivity masses, averaged over each edge's carriers at 300 K", "program": "The DFT code and BoltzTraP2 26.3.1", "known_error": "We have no test on the edges of a gap that may lie between d levels, whose masses depend strongly on the functional."}, "notes": ["A carrier's mass is the harmonic mean over directions.", "The distance to the next band is the least at one k-point, among the states within 0.1 eV of the edge.", "Spin–orbit coupling on its heavy atoms can change the masses markedly.", "Coordinates of k are in the reciprocal axes of the conventional cell."], "caution": "Some of these results are doubtful; see the notes after them.", "structure": {"cell": {"a": 6.573, "b": 6.451, "c": 6.587, "beta": 113.2}, "sites": [["Bi", "4e", 0.1444, 0.1379, 0.3771], ["Os", "4e", 0.2966, 0.513, 0.3029], ["Se", "4e", 0.353, 0.635, 0.6782]], "relaxed_in": "r²SCAN", "starting_structure": "a calculated one from the Materials Project"}, "values": {"electron_mass_mₑ": 0.55, "electron_masses_by_direction_mₑ": {"along b": 0.31, "at 12° from [10−1]": 0.59, "at 12° from [101]": 2.0}, "electron_density_of_states_mass_mₑ": 2.4, "effective_density_of_conduction_states_at_300_K_per_cm3": 9.4e+19, "conduction_bottom_at": "near k = (0.42, 0.46, −0.55)", "distance_to_the_next_conduction_band_eV": 0.0, "hole_mass_mₑ": 0.81, "hole_masses_by_direction_mₑ": {"along b": 0.77, "at 8° from [101]": 0.79, "at 8° from [10−1]": 0.9}, "hole_density_of_states_mass_mₑ": 1.7, "effective_density_of_valence_states_at_300_K_per_cm3": 5.4e+19, "valence_top_at": "zone-boundary point k = (0.5, 0, 0)", "distance_to_the_next_valence_band_eV": 0.01}, "ground_state": {"method": "r²SCAN", "program": "dft", "energy_above_hull_meV_per_atom": 205, "magnetic_order": "none"}, "notes_on_the_results": {"notes": ["HSE06 puts the valence top near k = (0.45, 0, −0.22), so the holes' masses may differ from these.", "The interpolation failed our checks on a uniform k-mesh of 192 points, so these masses are from one of 576, with any finer points near the band edges.", "The remaining notes are on the crystal's structure and ground state.", "Spin–orbit coupling narrows the gap in r²SCAN little, if at all. In our tests on such compounds of Pb, Bi or Po, that gap was typically 20 to 30% narrower than HSE06's, which may itself be too wide."]}, "run_times": {"this_property": ["r²SCAN single point with band energies, 12 runs (12 atoms, 96 k-points): from 11 s (bands at 65 k-points) to 40 s (bands at 764 k-points) on 16 vCPUs, summing to 4.2 min.", "r²SCAN single point with band energies, 2 runs (12 atoms, 96 k-points): 23 s (bands at 2 k-points) and 23 s (bands at 1 k-point) on 4 vCPUs (AMD EPYC).", "BoltzTraP2, band interpolation and Boltzmann transport (12 atoms, 7 bands, 774 irreducible k-points): 25 s on 4 vCPUs (AMD EPYC).", "BoltzTraP2, band interpolation and Boltzmann transport (12 atoms, 7 bands, 1,885 irreducible k-points): 2.5 min on 32 vCPUs (AMD EPYC).", "Together these used 2.5 vCPU-hours."]}}